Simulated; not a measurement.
{"film": "amorphous In–Ga–Zn oxide (In:Ga:Zn = 5:1:6)", "defect": "one H in an oxygen vacancy", "method": "Plane-wave PAW DFT in VASP 6.6.1, with the potentials In_d, Ga_d_GW, Zn, O and H, at 450 eV, in a periodic amorphous cell of about 72 metal atoms, made self-consistent at the one k-point (¼, ¼, ¼). Each run begins with a rough one in PBEsol, which in a charged cell gives a BRMIX warning, as it starts from neutral atoms. Every run is a single point at a structure that r²SCAN relaxed in our DFT code, in a cell that a learned potential had quenched. A defect's structure is a minimum from a search about one site. It needn't be the lowest there, nor its charge the stable one. The cell has one defect for about 100 O, and a uniform background cancels any charge. Its O are matched to the perfect film's by the least movement, which also names any vacant site, and a distance from the defect is from the nearest of that site and its H. r²SCAN and LAK are meta-GGAs, and HSE06 is a screened hybrid. A quadrupole coupling, as NMR sees it, is C_Q = eQV_zz/h, where V_zz is the largest principal value in size of the electric field gradient at the nucleus, with the atoms at rest and no spin. η is that tensor's asymmetry, from 0 to 1, and near 1 the sign of C_Q means little. Q is 2.85783 for ²H, −25.58 for ¹⁷O, 772 for ¹¹⁵In, 107 for ⁷¹Ga and 122 for ⁶⁷Zn, in mb (Pyykkö, Mol. Phys. 116, 1328, 2018), the last good to 8%. The cores are frozen, so their polarisation is left out. The atoms described are any H, any hydroxyl's O, the nearest metal to any H on metal and, where electrons are trapped, the nearby metal or pair of metals whose spheres gain most s electrons in r²SCAN. Beside an H, those must also match the metals that hold the electrons in our DFT code. If that leaves no O or no metal, the most changed one is added, which is that within 4 Å whose 1s level the defect moves most, up or down. In, Ga and Zn count as bonded to O within 2.65, 2.35 and 2.5 Å, and to H within 2.45, 2.2 and 2.25, and H to O within 1.3.", "film's_making": "The film is modelled by 7 cubic, periodic and stoichiometric cells of 162 atoms, with no surface and no hydrogen of their own. A learned potential cooled each from a melt, at 10 K/ps from 1,900 to 700 K, at no pressure. 1 more of this film's cells was dropped for beginning to crystallise. r²SCAN relaxed the cells to zero pressure, though a cube keeps a shear stress of about 1 GPa, and aged them: it put a vacancy (neutral, and +2) or a proton at each O, or a hydride beside each metal atom, relaxed, undid that and relaxed again, and kept any form that was over 0.04 eV lower with no O–O or metal–metal bond. A wider search can still find lower ones. A sputtered or ALD film isn't made so, and its structure may differ.", "known_errors": "Against PySCF's r²SCAN with all electrons in 11 small molecules, the gradients at In, Ga and Zn were on average 10 to 12% too small with the usual potentials, and 2 to 4% with semicore ones, which free the next s and p shells. With either they were about 4% too small at O, and 3% too large at H. In four cells of amorphous InGaZnO₄, semicore potentials raised In's by 10%, Ga's by 9% and Zn's by 4%. No value here is corrected for that. In five defects' cells with the usual potentials, a cutoff of 600 eV or four k-points moved an element's in r²SCAN by under 1% on average. No larger cell was tried, and no second code has repeated a film.", "lab_check": "Against seven measured couplings of Zn, Ga and O in crystalline oxides and hydroxides, r²SCAN's median miss was 20%, which misses our bar of 15%, LAK's 20% and HSE06's 18%. r²SCAN's were 20 to 26% too small at three Ga, 43% at the one Zn, and up to 17% too large at three O. With semicore potentials, which we tried afterwards, its median miss was 18%. We found none at In or H, or in a film.", "series": "Quadrupole couplings: single H atoms in oxygen vacancies in amorphous In–Ga–Zn oxide (In:Ga:Zn = 5:1:6)", "cell": {"name": "cell 5, site 148", "atoms_with_no_defect": "In30 Ga6 Zn36 O90", "side_Å": 12.78, "film's_density_g/cm³": 6.14}, "charge": "+1", "hydrogen_is": "H on metal", "metals_about_the_vacant_site_in_the_perfect_film": "In2Zn2", "atoms_within_4_Å_of_the_defect_or_described_below,_by_their_numbers_in_this_cell,_xyz_in_Å": "the vacant site: 0.18 -0.05 0.50; H 161: 0.00 0.00 0.00; In 19: -1.53 -0.58 -0.57; O 147: 1.75 0.23 1.61; Zn 68: 0.63 1.84 1.14; In 26: 1.98 -0.95 -0.02; O 140: 0.73 2.26 -1.32; O 132: 0.99 -2.74 0.15; O 151: 1.91 -0.47 -2.08; O 148: -1.36 -0.34 3.09; O 91: -1.06 2.76 0.94; O 128: -3.08 0.34 0.50; O 107: -1.78 -0.42 -2.58; Ga 30: 1.46 1.24 -2.68; O 111: -2.34 -2.44 -0.47; O 114: 2.31 2.83 1.20; O 152: 0.27 2.23 3.36; Ga 31: 3.27 1.20 2.06; In 4: -1.16 3.37 -1.11; Zn 40: -2.84 2.08 1.51; Ga 34: 0.99 -3.56 1.79; Zn 38: 0.03 -1.35 4.13; Ga 35: -1.23 1.27 3.88", "about_this_form": ["The film doesn't go back once this defect is undone, so its changes include a lasting rearrangement."], "nuclei": [{"nucleus": "²H of atom 161", "is": "an H on metal", "neighbours_(and_how_many_O_each_metal_has)": "In at 1.73 Å (3 O), In at 2.20 Å (4 O); nearest O at 2.39 and 2.71 Å", "C_Q_MHz": {"r²SCAN": 0.066, "LAK": 0.069, "HSE06": 0.067}, "η": {"r²SCAN": 0.3, "LAK": 0.3, "HSE06": 0.32}}, {"nucleus": "¹⁷O of atom 114", "is": "the most changed O within 4 Å", "neighbours_(and_how_many_O_each_metal_has)": "Zn at 1.91 Å (5 O), Zn at 1.93 Å (5 O), Zn at 1.95 Å (5 O), Ga at 2.08 Å (5 O)", "from_the_defect_Å": 3.65, "in_the_perfect_film": "Zn at 1.90 Å (4 O), Zn at 2.00 Å (5 O), Ga at 2.00 Å (5 O), Zn at 2.04 Å (5 O)", "moved_from_there_Å": 0.22, "in_the_perfect_film_in_r²SCAN": {"C_Q_MHz": -2.51, "η": 0.51}, "C_Q_MHz": {"r²SCAN": -2.49, "LAK": -2.32, "HSE06": -2.57}, "η": {"r²SCAN": 0.48, "LAK": 0.47, "HSE06": 0.47}}, {"nucleus": "¹¹⁵In of atom 19", "is": "the nearest metal to an H on metal", "neighbours": "O at 2.03, 2.03 and 2.10 Å; H at 1.73 Å; nearest metal Zn at 3.25 Å", "from_the_defect_Å": 1.73, "in_the_perfect_film": "O at 2.03, 2.03, 2.05 and 2.10 Å; nearest metal Zn at 3.31 Å", "moved_from_there_Å": 0.04, "in_the_perfect_film_in_r²SCAN": {"C_Q_MHz": -180, "η": 0.72}, "C_Q_MHz": {"r²SCAN": -272, "LAK": -266, "HSE06": -283}, "η": {"r²SCAN": 0.79, "LAK": 0.8, "HSE06": 0.8}}], "other_atoms_within_4_Å": {"columns": "the atom (and its neighbours), its distance from the defect in Å, C_Q in MHz in the perfect film in r²SCAN, the same here in r²SCAN, LAK and HSE06, and η here in r²SCAN", "rows": ["O 147 (InGaZn, was InGaZn2) 1.94 2.50 3.33 3.05 3.52 0.74", "Zn 68 (5 O, was 4 O) 2.05 24.8 -26.7 -27.3 -27.8 0.80", "In 26 (4 O and 1 H, was 5 O) 2.09 160 -169 -168 -181 0.17", "O 140 (InGaZn2) 2.71 -3.89 -3.75 -3.54 -3.96 0.50", "O 132 (In2Ga) 2.84 4.54 4.49 4.20 4.70 0.51", "O 151 (InGa2) 2.87 4.35 4.34 4.03 4.55 0.30", "O 148 (InGaZn) 3.03 4.61 3.40 3.26 3.47 0.68", "O 91 (In2Zn2) 3.10 2.50 2.14 1.96 2.26 0.21", "O 128 (In3Zn) 3.14 1.80 1.57 1.46 1.63 0.24", "O 107 (In3) 3.16 4.61 4.39 4.05 4.62 0.36", "Ga 30 (4 O) 3.29 -10.3 -12.3 -12.4 -13.1 0.40", "O 111 (InZn2) 3.41 4.17 3.06 2.76 3.25 0.78", "O 152 (InGaZn2, was InGaZn) 3.66 3.37 2.65 2.51 2.80 0.82", "Ga 31 (5 O) 3.68 12.4 10.5 10.7 10.7 0.54", "In 4 (5 O) 3.73 -128 -67 -67 -71 0.71", "Zn 40 (4 O) 3.82 16.0 18.8 19.2 19.0 0.67", "Ga 34 (4 O) 3.83 6.0 12.1 12.0 12.5 0.71", "Zn 38 (4 O, was 5 O) 3.87 -23.0 25.6 26.0 26.1 0.76", "Ga 35 (4 O) 3.90 13.7 -14.1 -14.1 -14.8 0.70"]}, "run_times": ["r²SCAN ground state, with core levels and field gradients, in VASP, 2 runs (162 atoms): 504 to 618 s each on 16 vCPUs (Intel Xeon).", "LAK ground state, with core levels and field gradients, in VASP (162 atoms): 612 s on 16 vCPUs (Intel Xeon).", "HSE06 ground state, with core levels and field gradients, in VASP (162 atoms): 2,265 s on 16 vCPUs (Intel Xeon)."]}